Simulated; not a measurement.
{"formula": "Na5WO4N", "space_group": "Cmc2_1", "property": "band gap", "method": {"name": "HSE06, without phonons or spin–orbit coupling, but for the values that name the coupling", "program": "dft"}, "notes": ["HSE06's band edges were sought on its k-mesh, at points where the ground state's bands lie at or near their edges, and where its own levels pointed to a narrower gap. So a place that symmetry doesn't fix is usually taken from those bands, and is only rough.", "The change that spin–orbit coupling makes to the gap is from HSE06 made self-consistent with it.", "Coordinates of k are in the reciprocal axes of the conventional cell."], "values": {"band_gap_eV": 4.67, "gap_type": "indirect", "valence_top_at": "near k = (0, 0.67, 0)", "conduction_bottom_at": "Γ", "least_direct_gap_eV": 4.76, "least_direct_gap_at": "Γ", "band_gap_with_spin_orbit_eV": 4.65, "least_direct_gap_with_spin_orbit_eV": 4.77}, "structure": {"cell": {"a": 9.808, "b": 5.758, "c": 10.557}, "sites": [["Na", "4a", 0, 0.0878, 0], ["Na", "8b", 0.1848, 0.1511, 0.2308], ["Na", "8b", 0.1919, 0.4816, 0.4799], ["W", "4a", 0, 0.2906, 0.7156], ["O", "8b", 0.1354, 0.2221, 0.8459], ["O", "8b", 0.1366, 0.1691, 0.6012], ["N", "4a", 0, 0.4057, 0.1859]], "relaxed_in": "r²SCAN", "starting_structure": "a calculated one from the Materials Project"}, "ground_state": {"method": "r²SCAN", "program": "dft", "energy_above_hull_meV_per_atom": 0, "band_gap_eV": 3.72, "band_gap_with_spin_orbit_eV": 3.71, "magnetic_order": "none"}, "notes_on_the_results": {"on_the_method": {"known_error": "In our tests on 35 oxides of early transition metals to which it gave over 4 eV, HSE06's gap was always wider than the measured one, mostly an edge of absorption, by 1.0 eV on average."}}, "run_times": {"this_property": ["HSE06 single point with band energies, 2 runs (22 atoms): 27 s (18 k-points, bands at 1 k-point) and 49 s (24 k-points, bands at 4 k-points) on 16 vCPUs (AMD EPYC).", "HSE06+SOC single point with band energies (22 atoms, 18 k-points, bands at 1 k-point): 2.0 min on 32 vCPUs (AMD EPYC).", "Together these used 85 vCPU-minutes."]}}